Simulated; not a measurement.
{"formula": "Ag2HgSiSe4", "space_group": "I-42m", "property": "relaxed structure and formation energy", "method": {"name": "r²SCAN+rVV10", "program": "dft", "known_error": "On compounds with a large volume per atom in our tests, it missed measured formation enthalpies by 0.06 eV per atom and volumes by 1.7% on average. Its competing phases and elements may have used any of our builds. Put on one zero, their energies agreed within 0.13 meV per atom in nine of ten, but about one magnetic run in fifty ended in another state."}, "notes": ["The values with spin–orbit coupling rest on a further run, with no atom moved. All the others leave it out.", "The hull is built from a list of measured and predicted phases of these elements, in the same method. Most of those were relaxed by a learned potential and then loosely by DFT, which in a few left the potential's cell as it was.", "In our tests the cohesive energies of 22 transition metals missed by 0.4 eV per atom on average, and a compound carries its elements' errors in proportion.", "Our list of phases has no other structure of this formula, so none was compared.", "r²SCAN+rVV10 puts Cu's and Ag's filled d levels too high, so such a compound's gap is typically 0.6 to 1.1 eV too narrow, and can close."], "caution": "Some of these results are doubtful; see the notes after them.", "values": {"formation_energy_eV_per_atom": -0.288, "energy_above_hull_meV_per_atom": 29, "cohesive_energy_eV_per_atom": 3.13, "band_gap_eV": 0.31, "gap_is_direct": false, "least_direct_gap_eV": 0.39, "density_g_per_cm3": 6.21, "volume_Å3_per_atom": 25.41, "magnetic_order": "none", "formation_energy_with_spin_orbit_eV_per_atom": -0.288, "band_gap_with_spin_orbit_eV": 0.31, "least_direct_gap_with_spin_orbit_eV": 0.34, "dimensions_of_bonding": 3, "is_polar": false, "nearest_neighbours_Å": {"Si–Se": 2.29, "Ag–Se": 2.62, "Hg–Se": 2.7}, "neighbours": {"Ag": "4 Se at 2.62 Å [AgSe₄ tetrahedron, angles 105 to 112°]", "Hg": "4 Se at 2.70 Å [HgSe₄ tetrahedron, angles 106 to 118°]", "Si": "4 Se at 2.29 Å [SiSe₄ tetrahedron, angles 105 to 112°]", "Se": "1 Si at 2.29 Å, 2 Ag at 2.62 Å and 1 Hg at 2.70 Å"}, "lowest_mixture_of_other_formulas": [{"formula": "Ag8SiSe6", "space_group": "Pmn2_1", "share_of_atoms": 0.469, "formation_energy_eV_per_atom": -0.23, "structure_is_from": "Alexandria"}, {"formula": "Hg2SiSe4", "space_group": "I-4", "share_of_atoms": 0.438, "formation_energy_eV_per_atom": -0.37, "structure_is_by_analogy": true}, {"formula": "SiSe2", "space_group": "P2_1/c", "share_of_atoms": 0.094, "formation_energy_eV_per_atom": -0.504, "structure_is_by_analogy": true}], "energy_above_that_mixture_meV_per_atom": 29}, "structure": {"cell": {"a": 5.823, "c": 11.99}, "sites": [["Ag", "4d", 0, 0.5, 0.25], ["Hg", "2a", 0, 0, 0], ["Si", "2b", 0, 0, 0.5], ["Se", "8i", 0.2201, 0.2201, 0.3835]], "relaxed_in": "r²SCAN+rVV10", "before_relaxation": {"source": "a calculated one, made by putting other elements into a structure from the Materials Project or the Crystallography Open Database and relaxing it with the learned potential PET-OMat", "space_group": "I-42m", "cell": {"a": 5.947, "c": 12.08}, "sites": [["Ag", "4d", 0, 0.5, 0.25], ["Hg", "2a", 0, 0, 0], ["Si", "2b", 0, 0, 0.5], ["Se", "8i", 0.219, 0.219, 0.3829]]}}, "notes_on_the_results": {"notes": ["A learned potential took the relaxation's first steps, and DFT finished it. Its relaxation looked for no distortion of lower symmetry, except any that an order of spins or orbitals brings. A separate calculation of its harmonic phonons, in the same method, gave an imaginary mode. That may mean that the crystal would distort at 0 K. These values are for the structure as given.", "With a gap as narrow as this crystal's, r²SCAN+rVV10 can put the wrong valley lowest, as it does in Ge.", "Through its 4 Se, Ag shares corners with 4 Ag (Ag–Se–Ag 104°), 4 Hg and 4 Si. Through its 4 Se, Hg shares corners with 8 Ag and 4 Si. Through its 4 Se, Si shares corners with 8 Ag and 4 Hg.", "The formation energy is relative to fcc Ag, solid Hg, diamond Si and trigonal Se.", "The SiSe₂ in the mixture lies 15 meV per atom below a measured form, which is in space group Ibam (COD 2107125).", "No moments survive from a start with parallel spins.", "The band gap is indirect, from the zone-boundary point k = (0.5, 0.5, 0) to Γ. The least direct gap lies at Γ. Here k is in the reciprocal axes of the conventional cell.", "Spin–orbit coupling changes the gap by at most a third, and on average narrows the direct gaps by under a third of the least one, so the bands are taken not to be inverted by it."]}, "run_times": {"relaxation_and_ground_state": ["r²SCAN+rVV10 single point, 6 runs (8 atoms): from 8 s (75 k-points, light settings) to 19 s (256 k-points) on 4 vCPUs (AMD EPYC), summing to 76 s.", "r²SCAN+rVV10 relaxation (8 atoms, 5×5×5 k-mesh, 5 steps): 17 s on 4 vCPUs (AMD EPYC).", "r²SCAN+rVV10 single point with band energies, 2 runs (8 atoms, 147 k-points): 11 s (bands at 7 k-points) and 24 s (bands at 71 k-points) on 4 vCPUs (AMD EPYC).", "r²SCAN+rVV10+SOC single point with band energies, 2 runs (8 atoms, 75 k-points): 10 s (bands at 7 k-points) and 17 s (with a search for the band edges over many further k-points) on 16 vCPUs (AMD EPYC).", "Together these used 16 vCPU-minutes."]}}